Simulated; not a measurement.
{"formula": "C6H10CdCl4N2", "space_group": "P2_1/c", "property": "Seebeck coefficient against doping and temperature", "of": {"carriers": "electrons"}, "method": {"name": "Boltzmann equation at a constant relaxation time, on HSE06's bands with spin–orbit coupling, as our own script fitted them to its levels and r²SCAN's", "program": "The DFT code and BoltzTraP2 26.3.1", "known_error": "In our only tests with gaps over 1 eV in r²SCAN, on three oxides and TiCoSb, whose gaps reach 2.2 eV, it fell short of all 14 measured coefficients, typically by a third. Our checks add no k-points between the lines that a note describes, so a value can occasionally be off by several times what they show, above all where many bands cross near an edge, as in a supercell."}, "notes": ["Each mass is that of one parabolic band with as many electrons and the same conductivity or Seebeck coefficient. The Seebeck mass is null where no such band was found.", "The values without an axis are for grains of all orientations side by side. In so low a symmetry the axes are the conductivity's principal ones, which are found anew at each doping and temperature.", "While one sign of carrier conducts, the coefficient depends on how the relaxation time changes with energy, and not on its length. The second set of values has scattering in proportion to the density of states, which in doped crystals missed measurements by more, nearly always falling short, and sometimes had the wrong sign.", "The highest power factor is sought among the dopings of 10¹⁷ to 10²¹ per cm³ that give the coefficient the carriers' own sign, and leave the Fermi level within 0.5 eV of the gap.", "Doping only moves the Fermi level in the static crystal's bands, which is crude at 10²¹ per cm³. Phonon drag and polarons are left out, and whether the crystal can be so doped or so heated isn't calculated.", "The remaining notes are on the crystal's structure and ground state.", "The gap in r²SCAN+rVV10 is typically 20 to 30% too narrow, by our tests."], "structure": {"cell": {"a": 10.398, "b": 7.354, "c": 7.246, "beta": 94.05}, "sites": [["N", "4e", 0.2376, 0.0348, 0.5696], ["H", "4e", 0.177, 0.552, 0.9916], ["H", "4e", 0.2102, 0.1682, 0.5386], ["H", "4e", 0.2235, 0.0182, 0.7095], ["H", "4e", 0.3356, 0.6892, 0.8257], ["H", "4e", 0.4327, 0.2156, 0.7382], ["Cd", "2a", 0, 0, 0], ["C", "4e", 0.3731, 0.0134, 0.5354], ["C", "4e", 0.4081, 0.6079, 0.9016], ["C", "4e", 0.4629, 0.1216, 0.6346], ["Cl", "4e", 0.0356, 0.6979, 0.8066], ["Cl", "4e", 0.2436, 0.0457, 1.0045]], "relaxed_in": "r²SCAN+rVV10", "starting_structure": "a measured one from the Crystallography Open Database"}, "values": {"net_doping_per_cm3": [1e+18, 1e+19, 1e+20, 1e+21], "seebeck_coefficient_microvolt_per_K": {"300 K": [-505, -309, -132, -3], "600 K": [-587, -389, -196, -25], "900 K": [-629, -431, -235, -56]}, "seebeck_coefficient_with_scattering_by_density_of_states_microvolt_per_K": {"300 K": [-455, -261, -101, 34], "600 K": [-550, -353, -168, 16], "900 K": [-597, -399, -205, -16]}, "seebeck_coefficient_by_axis_microvolt_per_K": {"best conducting": {"300 K": [-507, -311, -134, 4], "600 K": [-587, -389, -196, -16], "900 K": [-627, -428, -232, -49]}, "second": {"300 K": [-511, -315, -138, 2], "600 K": [-591, -393, -199, -20], "900 K": [-630, -432, -235, -53]}, "third": {"300 K": [-472, -275, -95, -48], "600 K": [-566, -369, -188, -79], "900 K": [-638, -441, -253, -103]}}, "conductivity_over_relaxation_time_1e18_per_ohm_m_s": {"300 K": [0.029, 0.28, 2.7, 18], "600 K": [0.026, 0.26, 2.5, 15], "900 K": [0.022, 0.22, 2.1, 12]}, "conductivity_over_relaxation_time_by_axis_1e18_per_ohm_m_s": {"best conducting": {"300 K": [0.041, 0.41, 3.9, 24], "600 K": [0.038, 0.38, 3.7, 21], "900 K": [0.031, 0.31, 3.0, 17]}, "second": {"300 K": [0.035, 0.35, 3.5, 23], "600 K": [0.034, 0.34, 3.3, 20], "900 K": [0.028, 0.28, 2.7, 16]}, "third": {"300 K": [0.0096, 0.093, 0.7, 6.5], "600 K": [0.0067, 0.066, 0.58, 5.1], "900 K": [0.0055, 0.054, 0.51, 3.9]}}, "fermi_level_above_the_conduction_band_bottom_eV": {"300 K": [-0.09, -0.02, 0.06, 0.32], "600 K": [-0.23, -0.11, 0.03, 0.28], "900 K": [-0.4, -0.22, -0.03, 0.23]}, "conductivity_mass_in_electron_masses": {"300 K": [0.99, 0.99, 1.0, 1.6], "600 K": [1.1, 1.1, 1.1, 1.9], "900 K": [1.3, 1.3, 1.4, 2.3]}, "seebeck_mass_in_electron_masses": {"300 K": [1.1, 1.1, 1.1, null], "600 K": [1.0, 1.0, 1.0, 0.41], "900 K": [0.96, 0.95, 0.93, 0.64]}, "highest_power_factor_over_relaxation_time_1e10_W_per_m_K2_s": {"300 K": 4.8, "600 K": 10, "900 K": 12}, "doping_at_that_power_factor_per_cm3": {"300 K": 9e+19, "600 K": 1e+20, "900 K": 2e+20}, "seebeck_coefficient_at_that_power_factor_microvolt_per_K": {"300 K": -143, "600 K": -166, "900 K": -181}, "gap_of_these_bands_eV": 4.91}, "ground_state": {"method": "r²SCAN+rVV10", "program": "dft", "energy_above_hull_meV_per_atom": 124, "magnetic_order": "none"}, "notes_on_the_results": {"notes": ["The bands are r²SCAN's, corrected by a fit to HSE06's own levels at 35 k-points. Near the edges the fit misses a point that is left out of it by about 5 meV, on average.", "The bands have a gap of 4.91 eV, against a gap of 4.20 eV in r²SCAN with spin–orbit coupling.", "Within 0.3 eV of their bottom, the conduction bands have minima at Γ (one valley).", "The sums count the calculated bands' states within 1.2 eV of the band edges, with BoltzTraP2's limit on the Fermi function's argument (fd._FD_XMAX) set to 60. For the second set, our script finds the mean squared velocity at each energy in bins of 0.005 meV, on up to eight randomly shifted k-meshes.", "BoltzTraP2 interpolated the bands from 346 k-points that symmetry leaves distinct, and misses further points near the edges by about 1 meV. The crystal's lattice planes lie up to 10.4 Å apart, so each k-point near a band edge was put on a line of 12 across the zone, at right angles to those planes. As a check, the sums were repeated with lines of half as many, and with a Fourier series that is smoother from one line to the next, each time with other random shifts. That changes the given tables of Seebeck coefficients and conductivities by 3% or less, with a coefficient's size taken as at least 86 μV/K and at most 500."]}, "run_times": {"this_property": ["r²SCAN single point, 2 runs (46 atoms): 9 s (24 k-points) and 15 s (72 k-points) on 16 vCPUs.", "r²SCAN single point with band energies, 2 runs (46 atoms, 24 k-points): 11 s (bands at 20 k-points) and 16 s (bands at 53 k-points) on 16 vCPUs (AMD EPYC).", "r²SCAN+SOC single point with band energies, 6 runs (46 atoms, 24 k-points): from 15 s (bands at 13 k-points) to 97 s (bands at 55 k-points) on 16 vCPUs, summing to 4.0 min.", "Gaussian-process model of a hybrid's correction to the bands, 3 runs: 1 to 2 s each on 4 vCPUs (Intel Xeon), summing to 5 s.", "HSE06+SOC single point with band energies, 3 runs (46 atoms, 8 k-points, light settings): from 2.8 min (bands at 9 k-points) to 4.0 min (bands at 12 k-points) on 32 vCPUs (Intel Xeon), summing to 9.8 min.", "r²SCAN+SOC single point with band energies, 3 runs (46 atoms, 24 k-points): from 76 s (bands at 76 k-points) to 3.2 min (bands at 75 k-points) on 16 vCPUs (Intel Xeon), summing to 7.5 min.", "BoltzTraP2, band interpolation and Boltzmann transport, 3 runs (46 atoms, 22 bands): from 16 s (346 irreducible k-points) to 19 s (187 irreducible k-points) on 4 vCPUs (Intel Xeon), summing to 52 s.", "BoltzTraP2, band interpolation and search for valleys (46 atoms, 22 bands, 125 irreducible k-points): 2 s on 4 vCPUs (Intel Xeon).", "Together these used 8.6 vCPU-hours."]}}